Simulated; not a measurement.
{"formula": "K2FeCl4", "space_group": "P2_1", "property": "electric field gradients and quadrupole couplings", "method": {"name": "r²SCAN+U+rVV10 (U = 2.5 eV on Fe)", "program": "dft", "known_error": "In our tests on 74 crystals, none a known magnet or with a U, 83 quadrupole couplings lay typically 10% from the measured ones, but small ones can be far off, and in four salts with nearly degenerate d orbitals Fe's Mössbauer splittings were mostly 1.6 to 3 times too large."}, "notes": ["The gradients are for atoms at rest. Vzz is the tensor's principal value of largest size. A coupling is the size of eQVzz/h, for the isotope's tabulated quadrupole moment Q (Stone, IAEA, INDC(NDS)-0833, 2021). A site's number counts its element's sites in the structure's order.", "The gradients are those of the magnetic state, whose order, uneven filling of the orbitals or slight distortion can give a site a gradient or an asymmetry that the structure's symmetry forbids. Where it makes a site's atoms differ, the largest is given. An NQR line leaves out the hyperfine field of that order, which would split it.", "The remaining notes are on the crystal's structure and ground state.", "In our tests on five chlorides and bromides, the gap in r²SCAN with a U was up to 1.5 eV too narrow.", "r²SCAN+U+rVV10 can choose the wrong magnetic order, or give one to a crystal that really has none.", "With a U, an order of the d orbitals can distort a crystal far more than it really does."], "caution": "The crystal's structure or ground state is in some doubt; see the notes after the results.", "values": {"sites": {"K1": {"Vzz_1e21_V_per_m2": -1.06, "asymmetry": 0.15, "isotope": "39K", "quadrupole_coupling_size_MHz": 1.55, "highest_NQR_line_MHz": 0.775}, "K2": {"Vzz_1e21_V_per_m2": -0.53, "asymmetry": 0.39, "isotope": "39K", "quadrupole_coupling_size_MHz": 0.768, "highest_NQR_line_MHz": 0.393}, "Fe": {"Vzz_1e21_V_per_m2": 19.2, "asymmetry": 0.11}, "Cl1": {"Vzz_1e21_V_per_m2": 5.94, "asymmetry": 0.28, "Vzz_axis": "towards a neighbouring Fe", "isotope": "35Cl", "quadrupole_coupling_size_MHz": 11.7, "highest_NQR_line_MHz": 5.94}, "Cl2": {"Vzz_1e21_V_per_m2": 6.04, "asymmetry": 0.36, "Vzz_axis": "towards a neighbouring Fe", "isotope": "35Cl", "quadrupole_coupling_size_MHz": 11.9, "highest_NQR_line_MHz": 6.1}, "Cl3": {"Vzz_1e21_V_per_m2": 7.58, "asymmetry": 0.17, "Vzz_axis": "towards a neighbouring Fe", "isotope": "35Cl", "quadrupole_coupling_size_MHz": 15.0, "highest_NQR_line_MHz": 7.53}, "Cl4": {"Vzz_1e21_V_per_m2": 7.87, "asymmetry": 0.21, "Vzz_axis": "towards a neighbouring Fe", "isotope": "35Cl", "quadrupole_coupling_size_MHz": 15.6, "highest_NQR_line_MHz": 7.83}}}, "structure": {"cell": {"a": 7.003, "b": 7.019, "c": 8.488, "beta": 108.73}, "sites": [["K", "2a", 0.2092, 0, 0.0542], ["K", "2a", 0.2651, 0.9931, 0.5657], ["Fe", "2a", 0.2387, 0.522, 0.8035], ["Cl", "2a", 0.0079, 0.261, 0.2613], ["Cl", "2a", 0.0258, 0.2604, 0.7441], ["Cl", "2a", 0.4186, 0.5734, 0.0791], ["Cl", "2a", 0.4227, 0.5394, 0.6231]], "relaxed_in": "r²SCAN+U+rVV10 (U = 2.5 eV on Fe)", "starting_structure": "a calculated one from the Alexandria database"}, "ground_state": {"method": "r²SCAN+U+rVV10", "program": "dft", "energy_above_hull_meV_per_atom": 41, "magnetic_order": "antiferromagnetic", "kind_of_order_is_decided_in_this_method": false}, "notes_on_the_results": {"notes": ["By Löwdin's projections, Cl2's p orbital along the axis of Vzz holds 1.83 electrons, and the two across it 1.94 each on average; Cl3's p orbital along the axis of Vzz holds 1.82 electrons, and the two across it 1.94 each on average; Cl4's p orbital along the axis of Vzz holds 1.82 electrons, and the two across it 1.94 each on average. These counts move charge from anions to cations, so they compare only between sites with like neighbours, and to about 0.03 electron. In our tests an imbalance of under 0.2 electron followed the gradient poorly.", "The remaining notes are on the crystal's structure and ground state.", "The crystal's relaxation began in space group P2_1/m with 14 atoms in the primitive cell, and didn't keep that symmetry.", "Another structure of this formula, one built by analogy with a form of K₂CoCl₄, in space group P2_1/c, lies 9 meV per atom below the crystal.", "The magnetic order is undecided, since the lowest states are too close to rank with confidence.", "The electrons with a U may settle in several states, and this is the lowest that a search found in this cell."]}, "run_times": {"this_property": ["r²SCAN+U+rVV10 single point with electric field gradients (14 atoms, 96 k-points, spin-polarised): 90 s on 16 vCPUs (Intel Xeon).", "r²SCAN+U+rVV10 single point (14 atoms, 96 k-points, spin-polarised): 96 s on 16 vCPUs (Intel Xeon).", "Together these used 50 vCPU-minutes."]}}